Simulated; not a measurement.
{"formula": "Sr3LaFe2O8", "space_group": "Amm2", "property": "refractive index and optical absorption", "method": {"name": "r²SCAN+U by independent particles, moved to HSE06's gap, without excitons, local fields, phonons or spin–orbit coupling", "program": "dft", "known_error": "We have no test on magnets, and in our tests on 54 other crystals with direct gaps over 1.2 eV, it missed the refractive index measured below the gap by 3% on average."}, "notes": ["HSE06 can hold up moments and open a false gap in a compound that is really a metal, as many with one d electron or a mixed valence are.", "The onsets share the error of HSE06's gap. In our tests on 44 magnetic insulators of 3d metals, HSE06 missed the measured gap, mostly an edge of absorption, by 0.7 eV on average, and was usually too wide.", "The remaining notes are on the crystal's structure and ground state.", "In our tests on oxides, the gap in r²SCAN with a U missed measured ones by 0.5 eV on average, and was about as often too wide as too narrow.", "r²SCAN+U can choose the wrong magnetic order, or give one to a crystal that really has none."], "caution": "Some of these results are doubtful; see the notes after them.", "values": {"refractive_index_at_long_wavelengths": 2.82, "electronic_permittivity": 8.12, "refractive_index_at_589_nm": 1.4, "refractive_index_at_589_nm_by_polarisation": {"along a": 0.92, "along b": 0.89, "along c": 2.4}, "birefringence_at_long_wavelengths": 0.939, "birefringence_at_589_nm": 1.506, "abbe_number": null, "onset_of_direct_absorption_at_1_per_μm_eV": 1.15, "onset_above_band_gap_eV": 0.18, "onset_of_direct_absorption_at_10_per_μm_eV": 1.24, "direct_absorption_at_589_nm_per_μm": 23, "efficiency_of_an_ideal_solar_cell_0.5_μm_thick_by_direct_absorption_percent": 26.2}, "structure": {"cell": {"a": 5.427, "b": 5.42, "c": 12.744}, "sites": [["Sr", "2a", 0, 0, 0], ["Sr", "2a", 0, 0, 0.2885], ["Sr", "2b", 0.5, 0, 0.4994], ["La", "2b", 0.5, 0, 0.7872], ["Fe", "2a", 0, 0, 0.6397], ["Fe", "2b", 0.5, 0, 0.145], ["O", "2a", 0, 0, 0.4856], ["O", "2a", 0, 0, 0.8031], ["O", "2b", 0.5, 0, 0.3087], ["O", "2b", 0.5, 0, 0.9682], ["O", "8f", 0.257, 0.247, 0.1451]], "relaxed_in": "r²SCAN+U (U = 2.5 eV on Fe)", "starting_structure": "a guess, made by putting other elements into another crystal's structure, and relaxing or resizing it with learned potentials"}, "ground_state": {"method": "r²SCAN+U", "program": "dft", "energy_above_hull_meV_per_atom": 7, "magnetic_order": "antiferromagnetic"}, "notes_on_the_results": {"notes": ["Every transition is moved up by 0.65 eV, which makes the least direct gap 1.15 eV, as in HSE06. The band gap in HSE06 is 0.97 eV, and without phonons nothing is absorbed between the two.", "The transition across r²SCAN+U's least direct gap is weak: its Kane energy 2|p|²/m is 0.80 eV, as a mean over polarisations (2.4 along a, 0.00 along b and 0.00 along c). The first transition at that point whose mean Kane energy is 1 eV or more lies 0.14 eV higher. But absorption is strong just above that gap, so the transition across the least direct gap doesn't describe the edge.", "Some polarisation reaches 1 per μm at 1.15 eV, and at 2.21 eV all of them do, a spread of 1.06 eV. By axis, it is first reached at 1.15 eV along a, 1.15 eV along b and 2.21 eV along c.", "Up to 8 eV, the mean ε₂, smoothed by 0.1 eV, has peaks of 14 at 1.4 eV and 3.9 at 4.0 eV.", "Light of 589 nm lies above the direct gap, so the index there is the real part of a complex one, which we haven't tested and which can change fast with the wavelength. The mean index doesn't rise from 656 nm to 486, where it is 2.07 and 1.85, so it has no Abbe number.", "The mean indices, the absorption, its onsets and the efficiency are from n and k averaged over the three principal polarisations, whose permittivities are the eigenvalues of the complex tensor. The electronic permittivity is the mean of those eigenvalues in the static limit, and so needn't be the mean index squared. At 589 nm the three polarisations have indices of 0.89, 0.92 and 2.40, and coefficients 4πk/λ of 35, 34 and 0.74 per μm. Where the polarisations differ much, a real film or powder can be far from their mean, depending on its grains' size and orientation. Strong transitions at lower photon energies push at least one polarisation's ε₁ near or below zero there. Local fields and those transitions' lifetimes would move and weaken that resonance, so the values at this wavelength are only rough.", "Sunlight (AM1.5G) offers 50.1 mA/cm² above the band gap of 0.97 eV, of which a film 500 nm thick on a mirror, with no reflection at its front, absorbs 42.3 by direct transitions. With only the radiative loss of a perfect absorber with that gap, a film's efficiency would be 26.2%. That is as uncertain as the absorption near the edge.", "The shift exceeds the gap that it corrects, so the strength of the absorption near the edge is uncertain. Where that absorption is strong, the index is uncertain too, even at long wavelengths. In a magnet one shift for all transitions is crude, and those within an ion's own shell, which colour many such crystals, are missing. r²SCAN+U misplaces the f levels of La, so the transitions from or to them are unreliable."]}, "run_times": {"this_property": ["HSE06 single point with band energies, 2 runs (28 atoms, 18 k-points, bands at 8 k-points, spin-polarised): 1.7 to 1.8 min each on 16 vCPUs (AMD EPYC).", "PBEsol+U single point, 2 runs (28 atoms, 8 k-points, spin-polarised): 12 to 17 s each on 4 vCPUs (AMD EPYC).", "PBEsol+U search for the lowest filling of the orbitals (28 atoms, 8 k-points, spin-polarised, light settings): 19 s on 4 vCPUs (AMD EPYC).", "r²SCAN+U single point with independent-particle optics (28 atoms, 144 k-points, 277 bands, k·p interpolation between the k-points, spin-polarised): 4.3 min on 16 vCPUs (AMD EPYC).", "r²SCAN+U single point with independent-particle optics (28 atoms, 144 k-points, 1 k-point for the optics, 110 empty bands, spin-polarised): 79 s on 16 vCPUs (AMD EPYC).", "Together these used 2.5 vCPU-hours."]}}